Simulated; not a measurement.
{"formula": "Ni3RhIr", "space_group": "P-1", "property": "electric field gradients and quadrupole couplings", "method": {"name": "r²SCAN", "program": "our DFT code", "known_error": "These runs use our DFT code's usual PAW data, as the ground state did."}, "notes": ["The gradients are for atoms at rest. Vzz is the tensor's principal value of largest size. A coupling is the size of eQVzz/h, for the isotope's tabulated quadrupole moment Q (Stone, IAEA, INDC(NDS)-0833, 2021). A site's number counts its element's sites in the structure's order.", "Spin–orbit coupling is left out, which can move the gradients at and beside Ir. In our tests it moved some heavy elements' by next to nothing, and Bi's in Bi₂Se₃ by over half.", "The gradients are those of the magnetic state, whose order, uneven filling of the orbitals or slight distortion can give a site a gradient or an asymmetry that the structure's symmetry forbids. Where it makes a site's atoms differ, the largest is given. An NQR line leaves out the hyperfine field of that order, which would split it.", "The remaining notes are on the crystal's structure and ground state.", "r²SCAN can give a metal moments that are too large, or that the real one lacks, and can choose the wrong order."], "caution": "Some of these results are doubtful; see the notes after them.", "values": {"sites": {"Ni1": {"Vzz_1e21_V_per_m2": -1.42, "asymmetry": 0.51, "isotope": "61Ni", "quadrupole_coupling_size_MHz": 5.56, "highest_NQR_line_MHz": 2.9}, "Ni2": {"Vzz_1e21_V_per_m2": 1.09, "asymmetry": 0.9, "isotope": "61Ni", "quadrupole_coupling_size_MHz": 4.29, "highest_NQR_line_MHz": 2.42}, "Ni3": {"Vzz_1e21_V_per_m2": -1.67, "asymmetry": 0.71, "isotope": "61Ni", "quadrupole_coupling_size_MHz": 6.56, "highest_NQR_line_MHz": 3.54}, "Rh": {"Vzz_1e21_V_per_m2": 1.44, "asymmetry": 0.23}, "Ir": {"Vzz_1e21_V_per_m2": 2.76, "asymmetry": 0.33, "Vzz_axis": "at 75° to its shortest bond (to Ni)", "isotope": "191Ir", "quadrupole_coupling_size_MHz": 54.5, "highest_NQR_line_MHz": 27.7}}}, "structure": {"cell": {"a": 4.447, "b": 5.239, "c": 5.716, "alpha": 76.74, "beta": 75.43, "gamma": 72.91}, "sites": [["Ni", "2i", 0.0005, 0.2486, 0.4984], ["Ni", "2i", 0.1939, 0.0502, 0.1028], ["Ni", "2i", 0.1968, 0.5501, 0.1037], ["Rh", "2i", 0.3956, 0.3498, 0.7064], ["Ir", "2i", 0.3984, 0.8493, 0.7057]], "relaxed_in": "r²SCAN", "starting_structure": "a calculated one from the Alexandria database"}, "ground_state": {"method": "r²SCAN", "program": "our DFT code", "energy_above_hull_meV_per_atom": 32, "magnetic_order": "ferromagnetic"}, "notes_on_the_results": {"notes": ["By Löwdin's projections in our DFT code, Ir's d orbitals hold 8.01 electrons, and dxy + dx²−y² − (dxz + dyz)/2 − dz² is +0.04, with z along the axis of Vzz. These counts move charge from anions to cations, so they compare only between sites with like neighbours, and to about 0.03 electron. A positive imbalance makes Vzz more positive, but uneven p orbitals, which aren't counted, often outweigh it.", "The gradient at Ir is less sure than the known error says.", "The gradient at Ni1, Ni2 and Ni3 is less sure than the known error says. In our repeats of gradients over 0.3 × 10²¹ V/m² that passed our other checks, our DFT code's and VASP's sizes differed by over a quarter at 17 of 48 sites of Ni, against 4% of the sites of most other elements.", "At Ni1, Ni2, Ni3 and Rh, a coarser mesh of k-points may change the gradient by up to a quarter, or by 0.04 × 10²¹ V/m² where it is small.", "Where the asymmetry is near 1, Vzz's sign and axis say little."]}, "run_times": {"this_property": ["Our DFT code, r²SCAN single point with electric field gradients (10 atoms, 3,192 k-points, spin-polarised): 4.6 min on 60 vCPUs (Intel Xeon).", "Our DFT code, r²SCAN single point with electric field gradients on a coarser k-mesh as a check (10 atoms, 1,540 k-points, spin-polarised): 2.4 min on 16 vCPUs (Intel Xeon).", "Our DFT code, r²SCAN single point (10 atoms, 704 k-points, spin-polarised): 3.1 min on 16 vCPUs (AMD EPYC).", "Together these used 6.0 vCPU-hours."]}}